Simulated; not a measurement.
{"formula": "Cr2FeGeN", "space_group": "Pmm2", "property": "altermagnetism and spin splitting", "method": {"name": "r²SCAN", "program": "dft", "known_error": "Its classing of a given order agreed with a second analysis for all 137 antiferromagnets in our tests, so it is as sure as the calculated order and structure."}, "notes": ["The remaining notes are on the crystal's structure and ground state.", "r²SCAN can give a metal moments that are too large, or that the real one lacks, and can choose the wrong order.", "r²SCAN's large moments on Cr made several metals' volumes over 5% too large in our tests."], "values": {"is_altermagnet": false, "largest_spin_moment_within_a_sphere_μB": 2.51}, "structure": {"cell": {"a": 3.814, "b": 4.045, "c": 3.971}, "sites": [["Cr", "1a", 0, 0, 0], ["Cr", "1b", 0, 0.5, 0.4582], ["Fe", "1c", 0.5, 0, 0.5417], ["Ge", "1d", 0.5, 0.5, 0.9933], ["N", "1a", 0, 0, 0.5042]], "relaxed_in": "r²SCAN", "starting_structure": "a calculated one from the Alexandria database"}, "ground_state": {"method": "r²SCAN", "program": "dft", "energy_above_hull_meV_per_atom": 180, "magnetic_order": "antiferromagnetic"}, "notes_on_the_results": {"notes": ["In the calculated order, spins are opposed in all of the Cr1–Fe pairs at 2.64 Å and in all of the Cr1–Cr2 pairs at 2.72 Å. An element's sites are numbered as they come in the structure. The real crystal's pattern can be another.", "It isn't an altermagnet, since a translation takes one spin's atoms to the other's, which makes the two spins' bands the same at every k-point. None of the orders that were searched is one.", "The remaining notes are on the crystal's structure and ground state.", "The crystal's relaxation began in space group P4/mmm with 5 atoms in the primitive cell, and didn't keep that symmetry."]}}